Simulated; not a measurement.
{"formula": "Ti5AgGa3", "space_group": "P6_3/mcm", "property": "a calculation that gave no result", "of": {"calculation": "magnetocrystalline anisotropy", "settings": {"functional": "r2SCAN", "self-consistent": false}}, "method": {"name": "magnetocrystalline anisotropy, for the crystal as relaxed in r²SCAN", "program": "dft"}, "notes": ["The remaining notes are on the crystal's structure and ground state.", "r²SCAN can give a metal moments that are too large, or that the real one lacks, and can choose the wrong order."], "caution": "The crystal's structure or ground state is in some doubt; see the notes after the results.", "structure": {"cell": {"a": 7.868, "c": 5.419}, "sites": [["Ti", "4d", "1/3", "2/3", 0], ["Ti", "6g", 0.3243, 0, 0.25], ["Ag", "2b", 0, 0, 0], ["Ga", "6g", 0.6526, 0, 0.25]], "relaxed_in": "r²SCAN", "starting_structure": "a calculated one from the Alexandria database"}, "ground_state": {"method": "r²SCAN", "program": "dft", "energy_above_hull_meV_per_atom": 71, "magnetic_order": "ferromagnetic"}, "notes_on_the_results": {"notes": ["The anisotropy is not settled, since the spins' response to spin–orbit coupling could not be solved.", "The remaining notes are on the crystal's structure and ground state.", "In its magnetic order, a distortion shifts atoms by up to 0.02 Å, which is averaged out in the structure that is given."]}, "run_times": {"this_calculation": ["r²SCAN single point with force-theorem magnetic anisotropy, stopped by an error, 2 runs (18 atoms, 175 k-points, spin-polarised): 2.5 to 2.8 min each on 16 vCPUs."]}}